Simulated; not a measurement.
{"formula": "ZnAl2Te4", "space_group": "I-4", "property": "point defect", "of": {"defect": "Zn on Al's site", "site": ["Al", "2b", 0, 0, 0.5]}, "method": {"name": "r²SCAN+rVV10 supercell at one k-point, searched from several starting structures in PBEsol, corrected for its size, and set against HSE06's band edges", "program": "VASP 6.6.1, with our DFT code for the band edges and the permittivity, and pydefect 0.10.1 for the correction", "known_error": "This sort of defect wasn't checked systematically, but donors' levels deeper than 0.1 eV were 0.4 eV from measured ones on average, and anion vacancies' 0.6 eV; formation energies were 0.5 eV off for Schottky and Frenkel pairs, nearly all in halides, and a like calculation of neutral oxygen vacancies was 0.8 eV off."}, "notes": ["The remaining notes are on the crystal's structure and ground state.", "The gap in r²SCAN+rVV10 is typically 20 to 30% too narrow, by our tests.", "With spin–orbit coupling a gap in r²SCAN+rVV10 is usually too narrow, so it needn't be nearer the real one than the gap without."], "caution": "Some of these results are doubtful; see the notes after them.", "values": {"host_band_gap_eV": 2.44, "stable_charges": [0, -1], "transition_levels": [{"charges": "0/-1", "above_valence_band_eV": 0.09, "below_conduction_band_eV": 2.35, "kind": "shallow acceptor"}], "formation_energy_with_fermi_level_at_valence_band_top_eV": {"0": 1.11, "-1": 1.2}, "formation_energy_with_fermi_level_in_mid_gap_eV": -0.02, "growth_for_these_energies": {"favours_the_defect": "most", "chemical_potentials_from_elements_at_0_K_eV": {"Zn": -1.07, "Al": -1.4}, "in_equilibrium_with": ["elemental Te", "solid ZnTe from the Materials Project"]}, "opposite_growth": {"chemical_potentials_from_elements_at_0_K_eV": {"Zn": -0.33, "Al": 0.0}, "in_equilibrium_with": ["elemental Al", "solid Al₇Te₁₀ from the Materials Project"], "adds_to_formation_energy_eV": 0.67}}, "structure": {"cell": {"a": 6, "c": 11.829}, "sites": [["Zn", "2a", 0, 0, 0], ["Al", "2b", 0, 0, 0.5], ["Al", "2c", 0, 0.5, 0.25], ["Te", "8g", 0.2349, 0.2617, 0.6328]], "relaxed_in": "r²SCAN+rVV10", "starting_structure": "a calculated one from the Materials Project"}, "ground_state": {"method": "r²SCAN+rVV10", "program": "our DFT code", "energy_above_hull_meV_per_atom": 0, "magnetic_order": "none"}, "notes_on_the_results": {"notes": ["Charges from +1 to −1 were calculated, in a supercell of 56 atoms whose images lie 12.0 Å apart. There, at one mean-value k-point, away from Γ, VASP relaxed eight defect structures with PBEsol, and then, with r²SCAN+rVV10, the best at each charge that the defect held. A relaxation stops, often at its first step in the second functional, once it is predicted to gain under 4 meV more in the first or 8 meV in the second, and that gain is counted. One that runs out of steps may have up to 50 meV left. The size correction (after Kumagai and Oba) uses a static permittivity of 9.6 to 9.8 by axis. Of two sites it is on the one that is lowest at a charge of −1, by 0.02 eV in PBEsol. Its other charges were started only there, and on another site its levels may differ.", "Aligned by the mean electrostatic potential, HSE06's valence-band top lies 0.26 eV below r²SCAN+rVV10's, and its conduction-band bottom 0.15 eV above r²SCAN+rVV10's, whose gap is 2.04 eV with the supercell's settings. These values leave out spin–orbit coupling, which narrows the ground state's gap by 0.27 eV. Unless it is said below, a deep level stays put while those edges move, so its depth changes by that edge's shift.", "The level (0/−1) is shallow: no deeper state of its hole was found by a search that began in PBEsol, and a hydrogen-like model with a calculated band mass of 0.61 free-electron masses binds it by roughly 0.089 eV.", "At a charge of −1, it has 4 Te at 2.63 Å, where Al had 4 Te at 2.63 Å.", "With the Fermi level less than 1.24 eV below the conduction-band bottom its energy is below zero, so it would form until it had pushed the Fermi level back.", "Only the nearest neighbours are listed, so longer bonds may be left out. HSE06 often makes so wide a gap too narrow, by a few tenths of an eV or, in the widest, by over 2 eV, so levels may lie further from one edge or both than is given, and one just inside the true gap may be missed. The edges' error also passes into the formation energies of charged states, and of those with a shallow or localised carrier."]}, "run_times": {"this_property": ["Our DFT code, r²SCAN single point, 2 runs (7 atoms): 8 s (4×4×4 k-mesh) and 13 s (200 k-points) on 4 vCPUs (AMD EPYC).", "Our DFT code, r²SCAN single point with band energies, 3 runs (7 atoms): from 8 s (5×5×5 k-mesh, bands at 4 k-points) to 15 s (4×4×4 k-mesh, bands at 62 k-points) on 4 vCPUs (AMD EPYC), summing to 37 s.", "Our DFT code, HSE06 single point with band energies (7 atoms, 4×4×4 k-mesh, bands at 2 k-points): 48 s on 16 vCPUs (AMD EPYC).", "Our DFT code, r²SCAN DFPT Γ-point phonons, permittivity and Born charges with their ground state (7 atoms, 75 k-points, 7×7×7 k-mesh for the density and further k-points of its own for the field's response): 44 s on 16 vCPUs (AMD EPYC).", "pydefect, finite-size charge corrections, 7 runs: 2 to 3 s each on 4 vCPUs (AMD EPYC), summing to 17 s.", "Its runs, timed or not, include those on the perfect crystal, and any on an element, but not those behind its hull of competing phases."]}}